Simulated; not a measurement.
{"formula": "BaYMn2O6", "space_group": "C2/m", "property": "magnetic ground state among collinear orders", "method": {"name": "r²SCAN+U (U = 1.7 eV on Mn)", "program": "dft", "known_error": "On oxides and halides with a U in our tests, it told rightly whether a magnet has a net moment or is an antiferromagnet in 158 of 184, missed measured ordered moments by 0.3 μB on average, and gave an order to 10 of 11 that really have none. Its competing phases and elements may have used one too. Put on one zero, their energies agreed within 0.13 meV per atom in nine of ten, but about one magnetic run in fifty ended in another state."}, "notes": ["The moments are spins alone, and a site's is that within a sphere whose radius is about 0.4 of its atom's shortest bond.", "A label such as O1 counts that element's sites, in the structure's order.", "The polarisation is averaged over about 0.1 eV."], "caution": "Some of these results are doubtful; see the notes after them.", "structure": {"cell": {"a": 7.846, "b": 7.672, "c": 7.717, "beta": 90.47}, "sites": [["Ba", "4i", 0.2474, 0, 0.4954], ["Y", "4i", 0.2333, 0, 0.9933], ["Mn", "8j", 0.0011, 0.251, 0.2418], ["O", "4g", 0, 0.1974, 0], ["O", "4h", 0, 0.2677, 0.5], ["O", "4i", 0.0282, 0, 0.7436], ["O", "4i", 0.4712, 0, 0.8049], ["O", "8j", 0.2482, 0.2758, 0.7849]], "relaxed_in": "r²SCAN+U (U = 1.7 eV on Mn)", "starting_structure": "a calculated one from the Materials Project"}, "values": {"magnetic_order": "ferromagnetic", "kind_of_order_is_decided_in_this_method": true, "net_moment_μB_per_formula_unit": 7.0, "magnetisation_T": 0.7, "site_moments_μB": {"Mn": 3.12, "O1": -0.07, "O3": -0.04, "O5": -0.04}, "spin_polarisation_at_fermi_level_percent": 100, "whole_band_gap_of_the_insulating_spin_eV": 3.33, "list_of_orders": [{"order": "parallel spins", "energy_meV_per_magnetic_atom": 0}, {"order": "spins opposed in none of the Mn–Mn pairs at 3.73 Å, none at 3.82 Å, none at 3.85 Å, none at 3.92 Å and all at 3.99 Å", "energy_meV_per_magnetic_atom": 30}, {"order": "spins opposed in all of the Mn–Mn pairs at 3.73 Å, none at 3.82 Å, none at 3.85 Å, none at 3.92 Å and none at 3.99 Å", "energy_meV_per_magnetic_atom": 43}, {"order": "spins opposed in all of the Mn–Mn pairs at 3.73 Å, none at 3.82 Å, none at 3.85 Å, none at 3.92 Å and all at 3.99 Å", "energy_meV_per_magnetic_atom": 50}, {"order": "spins opposed in all of the Mn–Mn pairs at 3.73 Å, all at 3.82 Å, all at 3.85 Å, all at 3.92 Å and all at 3.99 Å", "energy_meV_per_magnetic_atom": 359}]}, "ground_state": {"method": "r²SCAN+U", "program": "dft", "energy_above_hull_meV_per_atom": 60}, "notes_on_the_results": {"notes": ["By their coarse meshes of k-points, the list's energies can be several meV off.", "The pairs that O bridges at over 140° are Mn–O–Mn at 3.73 to 3.99 Å (155 to 173°).", "This is the lowest state found from 16 collinear starts. The list's distances and energies, per Mn, are from rougher runs with fewer k-points, on the structure relaxed from parallel spins. With the two compared states relaxed and with the full k-points, the best other state of short period lies 35 meV per Mn higher. An order that turns over less often, as with two layers up and two down, lies closer to parallel spins, at +22 meV per Mn with the full k-points, but isn't counted as the best other state. The list leaves out further states, from +50 up.", "The electrons with a U may settle in several states, and this is the lowest that a search found in this cell.", "It is a half-metal, with its gap in the minority spin.", "The crystal comes out as a metal with its U, which suits insulators: a U favours moments, and an order of charges or orbitals that would open a gap can be missed."]}}